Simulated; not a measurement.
{"series": "Exchange of X in Ir(C2H4)2X with NH3, in the gas", "what_changes": "the ligand X", "about": "These values are gathered from the members' own records, and the series may have further members that aren't given here. A pair of members is compared in the methods that have both. The methods disagree on it if two put it in opposite orders, each by more than any stated margin, and it's otherwise too close to tell if one is within that margin. Signs are counted likewise. A percentage is null where the mean size is within the margin. Agreement between methods doesn't show that they're right.", "quantities": [{"quantity": "the reaction's enthalpy at 298 K, in kJ/mol", "methods_and_checks": ["Single points, in Gaussian bases, on PBE0-D3(BJ) structures, with shared vibrational and spin–orbit terms. CCSD(T) is in a triple-zeta basis, with MP2's correction to quadruple zeta. A member may never have been made. The check that follows covers only the members that are marked as within it. On 30 measured exchange enthalpies (nearly all the mean, per ligand, of replacing all of a centre's halides, methyls or hydrides with HF or water), ωB97M-V is off by a mean of 5 kJ/mol (11%), and passes the marks that were set beforehand."], "members": [{"member": "IrCp(C2H4)2 (X = Cp)", "ωB97M-V": 226.8, "PBE0-D3(BJ)": 217.7, "r²SCAN-D4": 202.1, "ωB97M(2)": 245.6, "CCSD(T)": 221.4}, {"member": "Ir(MeCp)(C2H4)2 (X = MeCp, methylcyclopentadienyl)", "ωB97M-V": 229.2, "PBE0-D3(BJ)": 219.2, "r²SCAN-D4": 203.3, "ωB97M(2)": 249.2, "CCSD(T)": 225.1}, {"member": "Ir(EtCp)(C2H4)2 (X = EtCp, ethylcyclopentadienyl)", "ωB97M-V": 232.6, "PBE0-D3(BJ)": 222.0, "r²SCAN-D4": 205.4, "ωB97M(2)": 252.6, "CCSD(T)": 228.3}, {"member": "Ir(C5Me5)(C2H4)2 (X = C5Me5, pentamethylcyclopentadienyl)", "ωB97M-V": 246.8, "PBE0-D3(BJ)": 235.2, "r²SCAN-D4": 216.9, "ωB97M(2)": 269.3, "CCSD(T)": 243.1}, {"member": "Ir(allyl)(C2H4)2 (X = allyl, allyl)", "ωB97M-V": 110.6, "PBE0-D3(BJ)": 109.3, "r²SCAN-D4": 104.9, "ωB97M(2)": 122.8, "CCSD(T)": 110.1}, {"member": "Ir(hfac)(C2H4)2 (X = hfac, hexafluoroacetylacetonato)", "ωB97M-V": 183.8, "PBE0-D3(BJ)": 170.7, "r²SCAN-D4": 178.0, "ωB97M(2)": 193.1, "CCSD(T)": 184.1}, {"member": "Ir(thd)(C2H4)2 (X = thd, 2,2,6,6-tetramethyl-3,5-heptanedionato)", "ωB97M-V": 172.1, "PBE0-D3(BJ)": 158.1, "r²SCAN-D4": 163.7, "ωB97M(2)": 182.8}, {"member": "Ir(Me-amd)(C2H4)2 (X = Me-amd, N,N'-dimethylacetamidinato)", "ωB97M-V": 140.8, "PBE0-D3(BJ)": 135.9, "r²SCAN-D4": 133.5, "ωB97M(2)": 154.2, "CCSD(T)": 148.1}, {"member": "Ir(iPr-amd)(C2H4)2 (X = iPr-amd, N,N'-diisopropylacetamidinato)", "ωB97M-V": 140.7, "PBE0-D3(BJ)": 132.6, "r²SCAN-D4": 128.1, "ωB97M(2)": 155.4, "CCSD(T)": 150.0}], "agreement": {"margin": 4.0, "all methods": {"on_each_member's_sign": {"agree": 9, "disagree": 0}, "on_each_pair's_order": {"agree": 32, "disagree": 0, "too_close_to_tell": 4}}, "PBE0-D3(BJ) against ωB97M-V": {"on_each_member's_sign": {"agree": 9, "disagree": 0}, "on_each_pair's_order": {"agree": 33, "disagree": 0, "too_close_to_tell": 3}, "mean_difference": -9.19, "mean_absolute_difference_as_percent_of_the_mean_size": 4.9, "mean_absolute_difference_in_changes_between_members_as_percent_of_their_mean_size": 8.0}, "r²SCAN-D4 against ωB97M-V": {"on_each_member's_sign": {"agree": 9, "disagree": 0}, "on_each_pair's_order": {"agree": 32, "disagree": 0, "too_close_to_tell": 4}, "mean_difference": -16.4, "mean_absolute_difference_as_percent_of_the_mean_size": 8.8, "mean_absolute_difference_in_changes_between_members_as_percent_of_their_mean_size": 20.4}, "ωB97M(2) against ωB97M-V": {"on_each_member's_sign": {"agree": 9, "disagree": 0}, "on_each_pair's_order": {"agree": 33, "disagree": 0, "too_close_to_tell": 3}, "mean_difference": 15.7, "mean_absolute_difference_as_percent_of_the_mean_size": 8.4, "mean_absolute_difference_in_changes_between_members_as_percent_of_their_mean_size": 9.7}, "CCSD(T) against ωB97M-V": {"on_each_member's_sign": {"agree": 8, "disagree": 0}, "on_each_pair's_order": {"agree": 25, "disagree": 0, "too_close_to_tell": 3}, "mean_difference": -0.138, "mean_absolute_difference_as_percent_of_the_mean_size": 2.3, "mean_absolute_difference_in_changes_between_members_as_percent_of_their_mean_size": 10.3}}}, {"quantity": "the saddle point's enthalpy over the separate reactants at 298 K, in kJ/mol", "methods_and_checks": ["Single points, in Gaussian bases, on PBE0-D3(BJ) structures, with shared vibrational and spin–orbit terms. CCSD(T) is in a triple-zeta basis, with MP2's correction to quadruple zeta. A member may never have been made. The check that follows covers only the members that are marked as within it. A check on 9 measured activation energies (of β-hydride elimination from alkyls of B, Al and Ga, and of the decay of SiH4, Si2H6 and GeH4) missed its marks, as only 5 gave a saddle in PBE0. With ωB97M-V added for such saddles, 9 of the same cases give one, and ωB97M-V is off by a mean of 10 kJ/mol (6.3%), and most on Si2H6, whose saddle lies under its products. Its changes between like molecules are 83% off, and too few are clear for a verdict. Any complex of the two reactants isn't calculated here. Where a Lewis acid meets a base such as NH3 or H2O, the barrier from their complex can be higher by 100 kJ/mol or more."], "members": [{"member": "IrCp(C2H4)2 (X = Cp)", "note": "In enthalpy the saddle lies below the separate products, so parting those takes more than this barrier.", "ωB97M-V": 165.8, "PBE0-D3(BJ)": 143.2, "r²SCAN-D4": 120.3, "ωB97M(2)": 163.7, "CCSD(T)": 154.8}, {"member": "Ir(MeCp)(C2H4)2 (X = MeCp, methylcyclopentadienyl)", "note": "In enthalpy the saddle lies below the separate products, so parting those takes more than this barrier.", "ωB97M-V": 166.9, "PBE0-D3(BJ)": 147.8, "r²SCAN-D4": 125.6, "ωB97M(2)": 166.5, "CCSD(T)": 157.4}, {"member": "Ir(EtCp)(C2H4)2 (X = EtCp, ethylcyclopentadienyl)", "note": "In enthalpy the saddle lies below the separate products, so parting those takes more than this barrier.", "ωB97M-V": 171.6, "PBE0-D3(BJ)": 156.7, "r²SCAN-D4": 135.0, "ωB97M(2)": 173.0, "CCSD(T)": 163.1}, {"member": "Ir(C5Me5)(C2H4)2 (X = C5Me5, pentamethylcyclopentadienyl)", "note": "PBE0-D3(BJ) gave no saddle here that could be followed down to both sides, so for this barrier the structures and vibrations of the saddle and the reactants are ωB97M-V's. In enthalpy the saddle lies below the separate products, so parting those takes more than this barrier.", "ωB97M-V": 209.7, "PBE0-D3(BJ)": 189.5, "r²SCAN-D4": 165.3, "ωB97M(2)": 210.2, "CCSD(T)": 200.1}, {"member": "Ir(allyl)(C2H4)2 (X = allyl, allyl)", "ωB97M-V": 115.1, "PBE0-D3(BJ)": 103.0, "r²SCAN-D4": 98.3, "ωB97M(2)": 112.3, "CCSD(T)": 116.1}, {"member": "Ir(Me-amd)(C2H4)2 (X = Me-amd, N,N'-dimethylacetamidinato)", "note": "The saddle lies below the separate reactants, which first bind to each other. In enthalpy the saddle lies below the separate products, so parting those takes more than this barrier.", "ωB97M-V": -7.7, "PBE0-D3(BJ)": -17.3, "r²SCAN-D4": -20.7, "ωB97M(2)": -7.2, "CCSD(T)": -7.1}, {"member": "Ir(iPr-amd)(C2H4)2 (X = iPr-amd, N,N'-diisopropylacetamidinato)", "note": "In enthalpy the saddle lies below the separate products, so parting those takes more than this barrier.", "ωB97M-V": 6.8, "PBE0-D3(BJ)": -3.4, "r²SCAN-D4": -8.5, "ωB97M(2)": 7.8, "CCSD(T)": 9.1}], "agreement": {"margin": 4.0, "all methods": {"on_each_member's_sign": {"agree": 6, "disagree": 1}, "on_each_pair's_order": {"agree": 20, "disagree": 0, "too_close_to_tell": 1}}, "PBE0-D3(BJ) against ωB97M-V": {"on_each_member's_sign": {"agree": 6, "disagree": 0, "too_close_to_tell": 1}, "on_each_pair's_order": {"agree": 20, "disagree": 0, "too_close_to_tell": 1}, "mean_difference": -15.5, "mean_absolute_difference_as_percent_of_the_mean_size": 12.9, "mean_absolute_difference_in_changes_between_members_as_percent_of_their_mean_size": 6.4}, "r²SCAN-D4 against ωB97M-V": {"on_each_member's_sign": {"agree": 6, "disagree": 1}, "on_each_pair's_order": {"agree": 20, "disagree": 0, "too_close_to_tell": 1}, "mean_difference": -30.4, "mean_absolute_difference_as_percent_of_the_mean_size": 25.2, "mean_absolute_difference_in_changes_between_members_as_percent_of_their_mean_size": 17.4}, "ωB97M(2) against ωB97M-V": {"on_each_member's_sign": {"agree": 7, "disagree": 0}, "on_each_pair's_order": {"agree": 20, "disagree": 0, "too_close_to_tell": 1}, "mean_difference": -0.271, "mean_absolute_difference_as_percent_of_the_mean_size": 1.0, "mean_absolute_difference_in_changes_between_members_as_percent_of_their_mean_size": 1.9}, "CCSD(T) against ωB97M-V": {"on_each_member's_sign": {"agree": 7, "disagree": 0}, "on_each_pair's_order": {"agree": 20, "disagree": 0, "too_close_to_tell": 1}, "mean_difference": -4.96, "mean_absolute_difference_as_percent_of_the_mean_size": 5.0, "mean_absolute_difference_in_changes_between_members_as_percent_of_their_mean_size": 6.9}}}]}